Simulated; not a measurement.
{"formula": "Ba3Y2O6", "space_group": "Pbam", "property": "relaxed structure and formation energy", "method": {"name": "r²SCAN", "program": "dft", "known_error": "On oxides and halides in our tests, it missed measured formation enthalpies by 0.07 eV per atom and volumes by 1% on average. Its competing phases and elements may have used any of our builds. Put on one zero, their energies agreed within 0.13 meV per atom in nine of ten, but about one magnetic run in fifty ended in another state."}, "notes": ["A learned potential took the relaxation's first steps, and DFT finished it. No distortion of lower symmetry was looked for, except any that an order of spins or orbitals brings, so the crystal may be unstable against one.", "The hull is built from a list of measured and predicted phases of these elements, in the same method. Most of those were relaxed by a learned potential and then loosely by DFT, which in a few left the potential's cell as it was.", "In our tests the cohesive energies of 22 transition metals missed by 0.4 eV per atom on average, and a compound carries its elements' errors in proportion.", "A label such as Ba1 counts that element's sites, in the structure's order.", "The formation energy is relative to bcc Ba, hcp Y (ferromagnetic in r²SCAN, unlike the real metal; the moments lower that metal by about 40 meV per Y atom) and O₂ molecules.", "The relaxed crystal is itself among the listed phases, one from the Materials Project.", "The gap in r²SCAN is typically 20 to 30% too narrow, by our tests."], "structure": {"cell": {"a": 12.378, "b": 17.961, "c": 3.543}, "sites": [["Ba", "4g", 0.1087, 0.1537, 0], ["Ba", "4g", 0.1322, 0.5528, 0], ["Ba", "4g", 0.146, 0.7667, 0], ["Y", "4h", 0.1184, 0.361, 0.5], ["Y", "4h", 0.1276, 0.9588, 0.5], ["O", "2a", 0, 0, 0], ["O", "2d", 0, 0.5, 0.5], ["O", "4g", 0.0163, 0.3393, 0], ["O", "4g", 0.2486, 0.4161, 0], ["O", "4h", 0.0528, 0.8483, 0.5], ["O", "4h", 0.1994, 0.2575, 0.5], ["O", "4h", 0.21, 0.0665, 0.5]], "relaxed_in": "r²SCAN", "before_relaxation": {"source": "a calculated one from the Alexandria database", "space_group": "Pbam", "cell": {"a": 12.501, "b": 18.253, "c": 3.593}, "sites": [["Ba", "4g", 0.1084, 0.1513, 0], ["Ba", "4g", 0.132, 0.5508, 0], ["Ba", "4g", 0.1467, 0.7679, 0], ["Y", "4h", 0.1168, 0.3588, 0.5], ["Y", "4h", 0.1282, 0.9582, 0.5], ["O", "2a", 0, 0, 0], ["O", "2d", 0, 0.5, 0.5], ["O", "4g", 0.0148, 0.3393, 0], ["O", "4g", 0.249, 0.4154, 0], ["O", "4h", 0.0525, 0.8487, 0.5], ["O", "4h", 0.1982, 0.2566, 0.5], ["O", "4h", 0.2106, 0.0655, 0.5]]}}, "values": {"formation_energy_eV_per_atom": -3.191, "energy_above_hull_meV_per_atom": 94, "cohesive_energy_eV_per_atom": 6.05, "band_gap_eV": 3.04, "gap_is_direct": false, "least_direct_gap_eV": 3.26, "density_g_per_cm3": 5.78, "volume_Å3_per_atom": 17.9, "magnetic_order": "none", "dimensions_of_bonding": 3, "is_polar": false, "nearest_neighbours_Å": {"Y–O": 2.11, "Ba–O": 2.57}, "neighbours": {"Ba1": "8 O (7 at 2.67 to 3.07 and 1 at 3.52 Å) and 3 Ba (1 at 3.46 and 2 at 3.54 Å)", "Ba2 and Ba3": "6 O at 2.57 to 2.98 Å", "Y1": "6 O (3 at 2.11 to 2.21 and 3 at 2.59 to 2.89 Å) [YO₆ octahedron, uneven bonds, angles 82 to 107°]", "Y2": "6 O (2 at 2.19, 2 at 2.46 and 2 at 2.49 Å, the nearest two 177° apart) [YO₆ octahedron, uneven bonds]", "O1": "4 Y at 2.49 Å and 2 Ba at 3.07 Å", "O2": "4 Ba at 2.59 Å and 2 Y at 2.89 Å", "O3": "2 Y at 2.21 Å (107° apart) and 3 Ba (1 at 2.67, 1 at 2.77 and 1 at 3.52 Å)", "O4": "4 Y (2 at 2.46 and 2 at 2.59 Å) and 2 Ba at 2.85 and 2.98 Å", "O5, O6 and O7": "1 Y at 2.11 to 2.19 Å and 4 Ba at 2.57 to 2.81 Å"}, "shortest_distances_of_other_pairs_Å": {"Y–Y": 3.49, "Ba–Y": 3.81}, "lowest_mixture_of_other_formulas": [{"formula": "BaY2O4", "space_group": "Pnma", "share_of_atoms": 0.636, "formation_energy_eV_per_atom": -3.585, "structure_is_from": "the Materials Project"}, {"formula": "BaO", "space_group": "Fm-3m", "share_of_atoms": 0.364, "formation_energy_eV_per_atom": -2.759, "structure_is_from": "the Materials Project"}], "energy_above_that_mixture_meV_per_atom": 94}, "notes_on_the_results": {"notes": ["Through its 8 O, Ba1 shares faces with 3 Ba, edges with 2 Ba and 6 Y, and corners with 8 Ba. Through its 6 O, Ba2 shares edges with 4 Ba and 6 Y, and corners with 7 Ba (Ba–O–Ba 90 to 180°). Through its 6 O, Ba3 shares a face with 1 Ba, edges with 3 Ba and 4 Y, and corners with 6 Ba (Ba–O–Ba 90 to 176°) and 2 Y. Through its 6 O, Y1 shares edges with 8 Ba and 3 Y, and corners with 2 Ba and 3 Y (Y–O–Y 175 to 180°). Through its 6 O, Y2 shares edges with 8 Ba and 4 Y, and corners with 4 Y (Y–O–Y 175 to 180°).", "Another structure of this formula, one from the Materials Project in space group I4/mmm, lies 45 meV per atom below the crystal. That structure has a formation energy of −3.237 eV per atom and 18.7 Å³ per atom, and is listed with 11 atoms in its primitive cell. On its own mesh of k-points, that structure's gap is 3.1 eV in r²SCAN.", "No moments survive from a start with parallel spins.", "The band gap is indirect, from the zone-boundary point k = (0.5, 0.5, 0.5) to Γ. The least direct gap lies at Γ. Here k is in the reciprocal axes of the conventional cell."]}, "run_times": {"relaxation_and_ground_state": ["The learned potential PET-MAD, first guess at the structure, which DFT may not use (44 atoms): 11 s on 4 vCPUs (AMD EPYC).", "r²SCAN single point, 2 runs (44 atoms): 19 s (16 k-points, spin-polarised) and 34 s (72 k-points) on 16 vCPUs (Intel Xeon).", "r²SCAN relaxation (44 atoms, 16 k-points, 6 steps): 36 s on 16 vCPUs (Intel Xeon).", "r²SCAN single point with band energies, 2 runs (44 atoms, 16 k-points): 19 s (bands at 16 k-points) and 42 s (bands at 33 k-points) on 16 vCPUs (Intel Xeon).", "Together these used 41 vCPU-minutes."]}}